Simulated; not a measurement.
{"formula": "LaNi3Cu9", "space_group": "C2/m", "property": "electric field gradients and quadrupole couplings", "method": {"name": "r²SCAN", "program": "our DFT code", "known_error": "In our tests on 74 crystals, 83 quadrupole couplings of various elements lay typically 10% from the measured ones, and within 25% four times in five, though small ones can be far off."}, "notes": ["The gradients are for atoms at rest. Vzz is the tensor's principal value of largest size. A coupling is the size of eQVzz/h, for the isotope's tabulated quadrupole moment Q (Stone, IAEA, INDC(NDS)-0833, 2021). A site's number counts its element's sites in the structure's order."], "caution": "Some of these results are doubtful; see the notes after them.", "structure": {"cell": {"a": 4.807, "b": 11.888, "c": 6.318, "beta": 110.68}, "sites": [["La", "2a", 0, 0, 0], ["Ni", "2c", 0, 0, 0.5], ["Ni", "4e", 0.25, 0.25, 0], ["Cu", "2d", 0, 0.5, 0.5], ["Cu", "8j", 0.1132, 0.3831, 0.2318], ["Cu", "8j", 0.1606, 0.1786, 0.3534]], "relaxed_in": "r²SCAN", "starting_structure": "a calculated one from the Alexandria database"}, "values": {"sites": {"La": {"Vzz_1e21_V_per_m2": -1.89, "asymmetry": 0.29, "isotope": "139La", "quadrupole_coupling_size_MHz": 9.4, "highest_NQR_line_MHz": 2.0}, "Ni1": {"Vzz_1e21_V_per_m2": 4.05, "asymmetry": 0.56, "isotope": "61Ni", "quadrupole_coupling_size_MHz": 15.9, "highest_NQR_line_MHz": 8.33}, "Ni2": {"Vzz_1e21_V_per_m2": -3.12, "asymmetry": 0.88, "isotope": "61Ni", "quadrupole_coupling_size_MHz": 12.2, "highest_NQR_line_MHz": 6.87}, "Cu1": {"Vzz_1e21_V_per_m2": -4.85, "asymmetry": 0.89, "Vzz_axis": "at 48° to its shortest bond (to Cu)", "isotope": "63Cu", "quadrupole_coupling_size_MHz": 25.8, "highest_NQR_line_MHz": 14.5}, "Cu2": {"Vzz_1e21_V_per_m2": -4.75, "asymmetry": 0.21, "Vzz_axis": "at 34° to its shortest bond (to Cu)", "isotope": "63Cu", "quadrupole_coupling_size_MHz": 25.2, "highest_NQR_line_MHz": 12.7}, "Cu3": {"Vzz_1e21_V_per_m2": 3.69, "asymmetry": 0.73, "Vzz_axis": "towards a neighbouring Cu", "isotope": "63Cu", "quadrupole_coupling_size_MHz": 19.6, "highest_NQR_line_MHz": 10.7}}}, "ground_state": {"method": "r²SCAN", "program": "our DFT code", "energy_above_hull_meV_per_atom": 40, "magnetic_order": "none"}, "notes_on_the_results": {"notes": ["By Löwdin's projections, Cu1's d orbitals hold 9.76 electrons, and dxy + dx²−y² − (dxz + dyz)/2 − dz² is +0.02, with z along the axis of Vzz; Cu2's d orbitals hold 9.75 electrons, and dxy + dx²−y² − (dxz + dyz)/2 − dz² is +0.02, with z along the axis of Vzz; Cu3's d orbitals hold 9.78 electrons, and dxy + dx²−y² − (dxz + dyz)/2 − dz² is +0.01, with z along the axis of Vzz. These counts move charge from anions to cations, so they compare only between sites with like neighbours, and to about 0.03 electron. A positive imbalance makes Vzz more positive, but uneven p orbitals, which aren't counted, often outweigh it.", "The gradient at Ni1 and Ni2 is less sure than the known error says. In our repeats of gradients over 0.3 × 10²¹ V/m² that passed our other checks, our DFT code's and VASP's sizes differed by over a quarter at 17 of 48 sites of Ni and 12 of 44 of Ir, against 4% of all others.", "At La, Ni1 and Ni2, a coarser mesh of k-points may change the gradient by up to a quarter, or by 0.04 × 10²¹ V/m² where it is small.", "Where the asymmetry is near 1, Vzz's sign and axis say little."]}, "run_times": {"this_property": ["Our DFT code, r²SCAN single point with electric field gradients, 2 runs (13 atoms): 49 s (600 k-points) and 1.8 min (1,120 k-points) on 16 vCPUs (Intel Xeon).", "Our DFT code, r²SCAN single point (13 atoms, 600 k-points): 30 s on 16 vCPUs (AMD EPYC).", "Together these used 50 vCPU-minutes."]}}